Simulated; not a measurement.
{"formula": "Np2Co2In", "space_group": "P4/mbm", "property": "a calculation that gave no result", "of": {"calculation": "a slab", "settings": {"faces": 3, "most_electrons": 2100, "hybrid_electrons": 1200, "states": true, "thickness": 12, "hybrid": false}, "face": "(2 0 1)"}, "method": {"name": "a slab, for the crystal as relaxed in r²SCAN", "program": "dft"}, "notes": ["The remaining notes are on the crystal's structure and ground state.", "r²SCAN puts the magnetic metals Cr, Fe and Co too low in energy beside many of their compounds, so one that has been made can seem unstable, most of all where that element is among its competing phases.", "A partly filled 5f shell has several states in r²SCAN, and a calculation can end in one that is up to 0.1 eV per atom above the lowest, with another gap and another ranking of the magnetic orders. In our tests, r²SCAN's volumes for metals with moments on uranium, plutonium or americium ran from 6% too small to 15% too large.", "The ground state's moments on neptunium are the spins alone, without the orbital moments that spin–orbit coupling brings. The real moments on neptunium, and their order, may be quite different, and in many such metals they vanish.", "DFT can miss strong correlation in the 5f bands of neptunium, so the real states at the Fermi level may be quite different.", "r²SCAN can give a metal moments that are too large, or that the real one lacks, and can choose the wrong order."], "structure": {"cell": {"a": 7.557, "c": 3.391}, "sites": [["Np", "4g", 0.1678, 0.6678, 0], ["Co", "4h", 0.3694, 0.8694, 0.5], ["In", "2b", 0, 0, 0.5]], "relaxed_in": "r²SCAN", "starting_structure": "a calculated one from the Open Quantum Materials Database"}, "ground_state": {"method": "r²SCAN", "program": "dft", "energy_above_hull_meV_per_atom": 50, "magnetic_order": "ferrimagnetic"}, "notes_on_the_results": {"notes": ["The slab of (2 0 1) gave no values. A run needed more time or memory than it was given."]}, "run_times": {"this_calculation": ["The learned potential PET-OMat, first guess at the structure, which DFT may not use (10 atoms): 11 s on 4 vCPUs (AMD EPYC).", "The learned potential PET-OMat, screening and relaxations of candidate slabs, 3 runs (at most 96 atoms): from 60 s (1 face) to 4.4 min (9 faces) on 16 vCPUs (AMD EPYC), summing to 6.5 min.", "r²SCAN relaxation in a fixed cell, with its SCF unconverged, 3 runs (spin-polarised, cell with vacuum): from 26 min (20 atoms, 55 k-points, 3 steps) to 73 min (50 atoms, 20 k-points) on 16 vCPUs (Intel Xeon), summing to 2.5 h.", "r²SCAN relaxation in a fixed cell, out of memory (50 atoms, 20 k-points, spin-polarised, cell with vacuum): 2 s on 32 vCPUs (Intel Xeon).", "r²SCAN relaxation in a fixed cell, 4 runs (spin-polarised, cell with vacuum): from 47 min (20 atoms, 44 k-points, 7 steps) to 4.7 h (20 atoms, 55 k-points, 12 steps) on 16 vCPUs (Intel Xeon), summing to 9.1 h.", "r²SCAN single point, 2 runs (spin-polarised, cell with vacuum): 32 min (20 atoms, 128 k-points) and 4.7 h (40 atoms, 64 k-points) on 32 vCPUs.", "r²SCAN single point, 5 runs (spin-polarised): from 4.8 min (10 atoms, 1,152 k-points) to 43 min (20 atoms, 96 k-points, cell with vacuum) on 16 vCPUs (Intel Xeon), summing to 1.7 h.", "r²SCAN single point, with its SCF unconverged (40 atoms, 64 k-points, spin-polarised, cell with vacuum): 81 min on 16 vCPUs (Intel Xeon).", "Together these used 403 vCPU-hours."]}}